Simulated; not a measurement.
{"formula": "CaSb2O6", "space_group": "P-31m", "property": "point defect", "of": {"defect": "Si on Sb's site"}, "method": {"name": "HSE06 supercell at one k-point, with the atoms held where r²SCAN left them after a search in PBEsol, and corrected for its size", "program": "VASP 6.6.1, with our DFT code for the band gap and the permittivities, and pydefect 0.10.1 for the correction", "known_error": "Only two deep acceptors' levels were checked, which were 0.06 and 0.13 eV deeper than measured; it binds localised holes less deeply than our study in r²SCAN, by up to 2 eV in the widest gaps."}, "notes": ["Charges from +3 to −1 were calculated, in a supercell of 72 atoms whose images lie 10.1 Å apart. There, at one mean-value k-point, away from Γ, VASP relaxed 15 defect structures with PBEsol, and then, with r²SCAN, the best at each charge that the defect held. A relaxation stops, often at its first step in the second functional, once it is predicted to gain under 4 meV more in the first or 8 meV in the second, and that gain is counted. One that runs out of steps may have up to 50 meV left. The size correction (after Kumagai and Oba) uses a static permittivity of 7.1 to 9.8 by axis.", "Each charge's spin was chosen at a k-point that splits degenerate levels, and in PBEsol unless another came close there, so a higher one may be the true one. Only the nearest neighbours are listed, so longer bonds may be left out.", "The remaining notes are on the crystal's structure and ground state.", "The gap in r²SCAN is typically 20 to 30% too narrow, by our tests."], "caution": "Some of these results are doubtful; see the notes after them.", "values": {"host_band_gap_eV": 4.78, "stable_charges": null, "transition_levels": [{"charges": "+2/+1", "above_valence_band_eV": null, "below_conduction_band_eV": null}, {"charges": "+1/0", "above_valence_band_eV": null, "below_conduction_band_eV": null}, {"charges": "0/-1", "above_valence_band_eV": 1.51, "below_conduction_band_eV": 3.27}]}, "structure": {"cell": {"a": 5.257, "c": 5.032}, "sites": [["Ca", "1a", 0, 0, 0], ["Sb", "2d", "1/3", "2/3", 0.5], ["O", "6k", 0.3682, 0, 0.2832]], "relaxed_in": "r²SCAN", "starting_structure": "a measured one from the Crystallography Open Database"}, "ground_state": {"method": "r²SCAN", "program": "our DFT code", "energy_above_hull_meV_per_atom": 0, "magnetic_order": "none"}, "notes_on_the_results": {"notes": ["VASP then ran HSE06 on five of the defect's structures and on the perfect cell, with the atoms held. Those are the states that were stable in r²SCAN or might become so, and the hybrid hasn't tested any other charge. The valence-band top is the perfect cell's highest level, moved by r²SCAN's step from its k-point to the true top, and the gap of 4.8 eV is HSE06's by our DFT code. These values leave out spin–orbit coupling, which hardly changes the ground state's gap.", "The study in r²SCAN has these doubts. At a charge of +2, but for the move of the valence-band top to HSE06's, holes are bound hardly more deeply than in the perfect crystal, if at all, and may lie on the host. So that charge isn't counted. At a charge of +1 the second hole comes out 1.50 eV less deep than the first, but from plain r²SCAN, which tends to spread such carriers. So that charge may well lie lower, and its energy and levels aren't settled. By this method a hole also traps itself in the perfect crystal, by 0.76 eV, so no more than the rest of its depth binds it to the defect. Whether a charge more positive than +1 is stable isn't known, since that turns on an energy that this method can't give. The hybrid ran only on its structures, so a level beside a charge of +2 and +1 isn't settled here either.", "As the Fermi level rises through the gap, the defect's charge seems to go from +2 to +1, then 0, then −1. (+2/+1) isn't settled, and came out 0.40 eV above the valence-band top and 4.38 eV below the conduction-band bottom. (+1/0) isn't settled, and came out 0.42 eV above the valence-band top and 4.36 eV below the conduction-band bottom. (0/−1) lies 1.51 eV above the valence-band top and 3.27 eV below the conduction-band bottom.", "Counting from the valence-band top, the study from r²SCAN's energies, in the same gap, has (+2/+1) at 0.42 eV; (+1/0) unsettled at 0.56 eV; (0/−1) at 2.06 eV. That study's energy at a charge of 0 isn't plain r²SCAN's, whose self-interaction tends to spread a carrier. The trapped hole's energy is taken from its orbital, as calculated in the same structure without that carrier. Not all of that study's levels are settled.", "At a charge of −1, it has 6 O at 1.82 Å, where Sb had 6 O at 1.99 Å. At a charge of 0, with one unpaired electron and 92% of the atoms' spin on two O, it has 6 O at 1.77 to 1.83 Å, where Sb had 6 O at 1.99 Å. At a charge of +1, with two unpaired electrons and 93% of the atoms' spin on six O, it has 6 O at 1.79 Å, where Sb had 6 O at 1.99 Å. At a charge of +2, with one unpaired electron and 96% of the atoms' spin on six O, it has 6 O at 1.79 Å, where Sb had 6 O at 1.99 Å.", "At a charge of +1, HSE06 leaves a force of 0.7 eV/Å, net of any in the perfect cell, on an atom, so that state might gain up to some tenths of an eV by relaxing. With self-interaction taken out, the study in r²SCAN traps a hole 2.06 eV from the valence-band top, at a charge of 0. Methods can differ by half an eV or more on such a carrier, even on one structure.", "HSE06 often makes so wide a gap too narrow, by a few tenths of an eV or, in the widest, by over 2 eV, so levels may lie further from one edge or both than is given, and one just inside the true gap may be missed."]}, "run_times": {"this_property": ["Our DFT code, r²SCAN single point (9 atoms, 96 k-points): 4 s on 4 vCPUs (AMD EPYC).", "Our DFT code, HSE06 single point with band energies (9 atoms, 4×4×4 k-mesh, bands at 2 k-points): 21 s on 16 vCPUs (AMD EPYC).", "Our DFT code, r²SCAN single point with band energies (9 atoms, 150 k-points, bands at 4 k-points): 7 s on 4 vCPUs (AMD EPYC).", "Our DFT code, r²SCAN DFPT Γ-point phonons, permittivity and Born charges with their ground state (9 atoms, 96 k-points, further k-points of its own for the field's response): 13 s on 16 vCPUs (AMD EPYC).", "pydefect, finite-size charge corrections, 25 runs: 2 to 3 s each on 4 vCPUs, summing to 57 s.", "Its runs, timed or not, include those on the perfect crystal, and the semilocal search for the defect's structures."]}}